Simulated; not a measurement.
{"formula": "Cs3Rb2InI6", "space_group": "C2/m", "property": "Bader charges", "method": {"name": "r²SCAN+rVV10, with Bader's analysis of the density", "program": "our DFT code", "known_error": "In our tests on over 100 crystals, our DFT code's and VASP's mean charges of an element differed by 0.01 e in the median, and by about 0.3 e at most, in perchlorates, where our DFT code's match a calculation with all the electrons."}, "notes": ["A Bader charge is not an oxidation state: in a salt it's usually smaller, and in an alloy it also counts how the atoms share the space.", "Our own script averages the atoms' charges, and gives any maximum of the density on a bond between two like atoms of a non-metal or metalloid to those atoms.", "The values leave out spin–orbit coupling.", "The remaining notes are on the crystal's structure and ground state.", "The gap of a halide in r²SCAN+rVV10 is typically 25 to 35% too narrow, by our tests."], "structure": {"cell": {"a": 9.063, "b": 15.702, "c": 9.118, "beta": 109.37}, "sites": [["Cs", "2a", 0, 0, 0], ["Cs", "4g", 0, 0.3311, 0], ["Rb", "4h", 0, 0.1659, 0.5], ["In", "2d", 0, 0.5, 0.5], ["I", "4i", 0.2528, 0, 0.7317], ["I", "8j", 0.2386, 0.3375, 0.729]], "relaxed_in": "r²SCAN+rVV10", "starting_structure": "a calculated one from the Alexandria database"}, "values": {"mean_charges_e": {"Cs": 0.81, "Rb": 0.82, "In": 0.65, "I": -0.79}, "mean_basin_volumes_Å3": {"Cs": 42.0, "Rb": 30.8, "In": 35.0, "I": 61.9}}, "ground_state": {"method": "r²SCAN+rVV10", "program": "our DFT code", "energy_above_hull_meV_per_atom": 40, "magnetic_order": "none"}, "notes_on_the_results": {"notes": ["The basins leave out 3% of the cell, where the density is under 0.001 electrons per bohr³."]}, "run_times": {"this_property": ["Our DFT code, r²SCAN+rVV10 single point with Bader charges (12 atoms, 4×4×4 k-mesh): 21 s on 16 vCPUs (Intel Xeon)."]}}